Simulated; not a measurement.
{"formula": "Yb2Ti2O7", "space_group": "Fd-3m", "property": "the elastic constants, and the bulk, shear and Young's moduli", "method": {"name": "small strains, starting from the crystal as relaxed in MS2", "program": "VASP 6.6.1", "run_in": "MS2", "as_run": ["VASP strained the relaxed crystal, in MS2."], "in_general": "The cell is strained slightly along each independent direction, its atoms are relaxed, and the elastic constants are read from the stresses, in the ground state's own method and magnetic order. The moduli are Hill's means for a dense polycrystal at 0 K. They say how a perfect crystal gives at first, and nothing of when it yields or breaks. Our DFT code, VASP or ABINIT gives the forces and stresses, and our own scripts fit the constants to them. Outside our DFT code they also relax the atoms, and they correct VASP's stress for its cutoff."}, "notes": ["VASP strained the relaxed crystal, in MS2."], "values": {"bulk_modulus_in_GPa": 198, "shear_modulus_in_GPa": 107, "Young's_modulus_in_GPa": 272}, "structure": {"origin_choice": 2, "cell": {"a": 10.026}, "sites": [["Yb", "16c", 0, 0, 0], ["Ti", "16d", 0.5, 0.5, 0.5], ["O", "8a", 0.125, 0.125, 0.125], ["O", "48f", 0.4185, 0.125, 0.125]], "relaxed_in": "MS2", "starting_structure": "a measured one from the Crystallography Open Database"}, "notes_on_the_results": {"notes": ["Elastic constants in GPa (atoms relaxed under strains of about 1%): C₁₁ = 355, C₁₂ = 120, C₄₄ = 101.", "A polycrystal, by Hill's mean: bulk modulus 198 GPa, shear modulus 107 GPa, Young's modulus 272 GPa, Poisson's ratio 0.27."]}, "run_times": {"this_calculation": ["The learned potential PET-OMat, finite-difference Hessian to precondition DFT's relaxation, 3 runs (22 atoms): 8 to 9 s each on 4 vCPUs (AMD EPYC), summing to 26 s.", "VASP, MS2 relaxation in a fixed cell for the elastic constants, 2 runs (22 atoms, 6×6×6 k-mesh, spin-polarised, 5 steps): 4.0 to 5.3 h each on 32 vCPUs (AMD EPYC).", "VASP, MS2 relaxation in a fixed cell for the elastic constants (22 atoms, 6×6×6 k-mesh, spin-polarised, 2 steps): 3.4 h on 16 vCPUs (AMD EPYC).", "Together these used 353 vCPU-hours."]}}